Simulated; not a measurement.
{"series": "Loss of Ph from PPhZ2 as a radical, in the gas", "what_changes": "the ligand Z, which stays", "about": "These values are gathered from the members' own records, and the series may have further members that aren't given here. A pair of members is compared in the methods that have both. The methods disagree on it if two put it in opposite orders, each by more than any stated margin, and it's otherwise too close to tell if one is within that margin. Signs are counted likewise. A percentage is null where the mean size is within the margin. Agreement between methods doesn't show that they're right.", "quantities": [{"quantity": "the reaction's enthalpy at 298 K, in kJ/mol", "methods_and_checks": ["Single points, in Gaussian bases, on PBE0-D3(BJ) structures, with shared vibrational and spin–orbit terms. CCSD(T) is in a triple-zeta basis, with MP2's correction to quadruple zeta. A member may never have been made. The check that follows covers only the members that are marked as within it. On 36 measured main-group bond enthalpies (nearly all to H, halogens or alkyls, and none of them to Ga or In), ωB97M-V is off by a mean of 10 kJ/mol (3.1%), and passes the marks that were set beforehand."], "members": [{"member": "PH2Ph (Z = H)", "note": "In PBE0-D3(BJ), PH2Ph keeps 1 stray imaginary mode, of up to 47i cm⁻¹, which pushing the atoms that way didn't remove.", "ωB97M-V": 349.9, "PBE0-D3(BJ)": 337.0, "r²SCAN-D4": 316.0, "ωB97M(2)": 352.5, "CCSD(T)": 341.2}, {"member": "PMe2Ph (Z = Me)", "ωB97M-V": 356.4, "PBE0-D3(BJ)": 341.7, "r²SCAN-D4": 322.2, "ωB97M(2)": 360.9, "CCSD(T)": 351.2}, {"member": "PPh3 (Z = Ph)", "ωB97M-V": 344.6, "PBE0-D3(BJ)": 329.0, "r²SCAN-D4": 305.0, "ωB97M(2)": 350.0, "CCSD(T)": 339.5}, {"member": "PPhCl2 (Z = Cl)", "ωB97M-V": 338.4, "PBE0-D3(BJ)": 323.6, "r²SCAN-D4": 304.0, "ωB97M(2)": 343.7, "CCSD(T)": 334.1}], "agreement": {"margin": 4.0, "all methods": {"on_each_member's_sign": {"agree": 4, "disagree": 0}, "on_each_pair's_order": {"agree": 4, "disagree": 0, "too_close_to_tell": 2}}, "PBE0-D3(BJ) against ωB97M-V": {"on_each_member's_sign": {"agree": 4, "disagree": 0}, "on_each_pair's_order": {"agree": 6, "disagree": 0}, "mean_difference": -14.5, "mean_absolute_difference_as_percent_of_the_mean_size": 4.2, "mean_absolute_difference_in_changes_between_members_as_percent_of_their_mean_size": 13.8}, "r²SCAN-D4 against ωB97M-V": {"on_each_member's_sign": {"agree": 4, "disagree": 0}, "on_each_pair's_order": {"agree": 5, "disagree": 0, "too_close_to_tell": 1}, "mean_difference": -35.5, "mean_absolute_difference_as_percent_of_the_mean_size": 10.2, "mean_absolute_difference_in_changes_between_members_as_percent_of_their_mean_size": 29.2}, "ωB97M(2) against ωB97M-V": {"on_each_member's_sign": {"agree": 4, "disagree": 0}, "on_each_pair's_order": {"agree": 5, "disagree": 0, "too_close_to_tell": 1}, "mean_difference": 4.45, "mean_absolute_difference_as_percent_of_the_mean_size": 1.3, "mean_absolute_difference_in_changes_between_members_as_percent_of_their_mean_size": 15.5}, "CCSD(T) against ωB97M-V": {"on_each_member's_sign": {"agree": 4, "disagree": 0}, "on_each_pair's_order": {"agree": 5, "disagree": 0, "too_close_to_tell": 1}, "mean_difference": -5.82, "mean_absolute_difference_as_percent_of_the_mean_size": 1.7, "mean_absolute_difference_in_changes_between_members_as_percent_of_their_mean_size": 22.4}}}, {"quantity": "the length of the bond that breaks, in Å", "methods_and_checks": ["Relaxed in PBE0-D3(BJ), in the DFT code. On 33 measured gas-phase bond lengths, PBE0-D3(BJ) is off by a mean of 0.009 Å (0.5%), and passes the marks that were set beforehand."], "members": [{"member": "PH2Ph (Z = H)", "PBE0-D3(BJ)": 1.834}, {"member": "PMe2Ph (Z = Me)", "PBE0-D3(BJ)": 1.829}, {"member": "PPh3 (Z = Ph)", "PBE0-D3(BJ)": 1.829}, {"member": "PPhCl2 (Z = Cl)", "PBE0-D3(BJ)": 1.816}]}]}